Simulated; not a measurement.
{"formula": "Ag2InGaS4", "space_group": "I-4", "property": "point defect", "of": {"defect": "In on Ag's site", "site": ["Ag", "2a", 0, 0, 0]}, "method": {"name": "HSE06 supercell at one k-point, with the atoms held where r²SCAN left them after a search in PBEsol, and corrected for its size", "program": "VASP 6.6.1, with our DFT code for the band gap and the permittivities, and pydefect 0.10.1 for the correction", "known_error": "This sort of defect wasn't checked systematically, but donors' levels deeper than 0.1 eV were 0.3 eV from measured ones on average, and anion vacancies' 0.5 eV."}, "notes": ["Charges from +2 to 0 were calculated, in a supercell of 48 atoms whose images lie 10.7 Å apart. There, at one mean-value k-point, away from Γ, VASP relaxed twelve defect structures with PBEsol, and then, with r²SCAN, the best at each charge that the defect held. A relaxation stops, often at its first step in the second functional, once it is predicted to gain under 4 meV more in the first or 8 meV in the second, and that gain is counted. One that runs out of steps may have up to 50 meV left. The size correction (after Kumagai and Oba) uses a static permittivity of 9.3 to 9.5 by axis. Of two sites it is on the one that is lowest at a charge of +2, by 0.11 eV in PBEsol. Its other charges were started only there, and on another site its levels may differ.", "Only the nearest neighbours are listed, so longer bonds may be left out.", "The remaining notes are on the crystal's structure and ground state.", "r²SCAN puts Cu's and Ag's filled d levels too high, so such a compound's gap is typically 0.6 to 1.1 eV too narrow, and can close."], "caution": "Some of these results are doubtful; see the notes after them.", "structure": {"cell": {"a": 5.823, "c": 10.873}, "sites": [["Ag", "2a", 0, 0, 0], ["Ag", "2c", 0, 0.5, 0.25], ["In", "2b", 0, 0, 0.5], ["Ga", "2d", 0, 0.5, 0.75], ["S", "8g", 0.2244, 0.2653, 0.6316]], "relaxed_in": "r²SCAN", "starting_structure": "a calculated one from the Materials Project"}, "values": {"host_band_gap_eV": 1.83, "stable_charges": null, "transition_levels": [{"charges": "+2/+1", "above_valence_band_eV": null, "below_conduction_band_eV": null}, {"charges": "+1/0", "above_valence_band_eV": null, "below_conduction_band_eV": null}]}, "ground_state": {"method": "r²SCAN", "program": "our DFT code", "energy_above_hull_meV_per_atom": 0, "magnetic_order": "none"}, "notes_on_the_results": {"notes": ["VASP then ran HSE06 on four of the defect's structures and on the perfect cell, with the atoms held. Those are the states that were stable in r²SCAN or might become so, and the hybrid hasn't tested any other charge. The valence-band top is the perfect cell's highest level, moved by r²SCAN's step from its k-point to the true top, and the gap of 1.8 eV is HSE06's by our DFT code.", "As the Fermi level rises through the gap, the defect's charge seems to go from +2 to +1, then 0. (+2/+1) isn't settled: at a charge of +1, the study in r²SCAN, with self-interaction taken out, traps its electron, and the hybrid binds it less than that study does, and by under 0.6 eV if at all, on a structure from that study. Whatever that state's energy, the charges +2 and 0 cross 1.61 eV above the valence-band top and 0.22 eV below the conduction-band bottom. (+1/0) isn't settled: at a charge of +1, the study in r²SCAN, with self-interaction taken out, traps its electron, and the hybrid binds it less than that study does, and by under 0.6 eV if at all, on a structure from that study. The charge of 0 may not be stable at all, since the state at a charge of +1 may lie lower. No negative state was found to be stable in the gap.", "Counting from the valence-band top, the study from r²SCAN's energies, in the same gap, has (+2/+1) at 1.29 eV; (+1/0) unsettled at 1.82 eV. That study's energy at a charge of +1 isn't plain r²SCAN's, whose self-interaction tends to spread a carrier. The trapped electron's energy is taken from its orbital, as calculated in the same structure without that carrier. Not all of that study's levels are settled.", "At a charge of +2, it has 4 S at 2.51 Å, where Ag had 4 S at 2.55 Å. At a charge of 0, it has 4 S at 2.80 to 2.85 Å, where Ag had 4 S at 2.55 Å, and lies 0.3 Å off the site.", "With self-interaction taken out, the study in r²SCAN traps an electron 0.54 eV from the conduction-band bottom, at a charge of +1. Methods can differ by half an eV or more on such a carrier, even on one structure.", "No run was made at a negative charge, since the search stops where PBEsol shows no level of the defect's own for more electrons, so such a state isn't ruled out.", "These further numbers aren't settled. A state at a charge of +1 isn't counted, since a carrier is bound less than in r²SCAN with its self-interaction taken out. If it is counted, then by HSE06's own states, at +2, +1 and 0, (+2/+1) lies 0.29 eV below the conduction-band bottom, and (+1/0) lies 0.15 eV below the conduction-band bottom."]}, "run_times": {"this_property": ["Our DFT code, r²SCAN single point (8 atoms, 4×4×4 k-mesh): 6 s on 4 vCPUs (AMD EPYC).", "Our DFT code, HSE06 single point (8 atoms, 75 k-points): 30 s on 16 vCPUs (AMD EPYC).", "Our DFT code, r²SCAN single point with band energies (8 atoms, 5×5×5 k-mesh, bands at 4 k-points): 7 s on 4 vCPUs (AMD EPYC).", "Our DFT code, r²SCAN DFPT Γ-point phonons, permittivity and Born charges with their ground state (8 atoms, 128 k-points, 9×9×9 k-mesh for the density and further k-points of its own for the field's response): 80 s on 16 vCPUs (AMD EPYC).", "pydefect, finite-size charge corrections, 16 runs: 2 to 4 s each on 4 vCPUs, summing to 44 s.", "Its runs, timed or not, include those on the perfect crystal, and the semilocal search for the defect's structures."]}}